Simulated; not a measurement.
{"formula": "Al2SiO5", "space_group": "P-1", "property": "shifts of the vibrations at Γ with pressure", "method": {"name": "harmonic modes at Γ, from force constants by perturbation theory in r²SCAN, in cells with 2% less and more volume, with the shape and atoms relaxed", "program": "The DFT code, with our own scripts for the modes and their slopes", "known_error": "In our tests on 14 insulators without moments, half of 62 measured slopes, all under 10 cm⁻¹ per GPa, were met within 0.4, and nine in ten within 1.1."}, "notes": ["A Grüneisen parameter is −d ln ν/d ln V, and a slope is that times the frequency over the bulk modulus, both at zero pressure and 0 K.", "Polar modes are taken at their transverse frequencies.", "In our tests, two codes' Grüneisen parameters differed by up to 0.15 for lines above 170 cm⁻¹, and mostly by up to 0.4 for those from 90 to 150, and none under 90 was compared.", "The cell's angles change too, so the axes' changes needn't add up to the volume's.", "The remaining notes are on the crystal's structure and ground state.", "The gap in r²SCAN is typically 20 to 30% too narrow, by our tests."], "structure": {"cell": {"a": 5.572, "b": 7.126, "c": 7.851, "alpha": 74, "beta": 89.98, "gamma": 78.88}, "sites": [["Al", "2i", 0.042, 0.3246, 0.296], ["Al", "2i", 0.1405, 0.9004, 0.3864], ["Al", "2i", 0.3357, 0.1115, 0.083], ["Al", "2i", 0.4504, 0.7028, 0.6988], ["Si", "2i", 0.2065, 0.7037, 0.065], ["Si", "2i", 0.3106, 0.2912, 0.6684], ["O", "2i", 0.0344, 0.2911, 0.0533], ["O", "2i", 0.0711, 0.2823, 0.5547], ["O", "2i", 0.1392, 0.8785, 0.6307], ["O", "2i", 0.1669, 0.8914, 0.1524], ["O", "2i", 0.2558, 0.4983, 0.2309], ["O", "2i", 0.2555, 0.501, 0.7249], ["O", "2i", 0.3192, 0.1223, 0.3151], ["O", "2i", 0.3711, 0.1094, 0.8532], ["O", "2i", 0.4352, 0.7167, 0.9354], ["O", "2i", 0.4549, 0.7249, 0.4546]], "relaxed_in": "r²SCAN", "starting_structure": "a measured one from the Crystallography Open Database"}, "values": {"highest_mode_slope_cm-1_per_GPa": 4.0, "highest_mode_gruneisen_parameter": 0.75, "least_gruneisen_parameter_of_modes_from_50_cm-1": 0.66, "modes": [{"frequency_cm-1": 179, "symmetry": "Ag", "allowed_in": "Raman", "gruneisen_parameter": 1.73, "slope_cm-1_per_GPa": 1.6, "kinetic_energy_and_motion": "O 50%, Al 32%, Si 18%"}, {"frequency_cm-1": 207, "symmetry": "Ag", "allowed_in": "Raman", "gruneisen_parameter": 0.79, "slope_cm-1_per_GPa": 0.8, "kinetic_energy_and_motion": "Al 49%, O 36%, Si 15%"}, {"frequency_cm-1": 227, "symmetry": "Ag", "allowed_in": "Raman", "gruneisen_parameter": 0.97, "slope_cm-1_per_GPa": 1.2, "kinetic_energy_and_motion": "Al 50%, O 37%"}, {"frequency_cm-1": 235, "symmetry": "Au", "allowed_in": "infrared", "gruneisen_parameter": 1.15, "slope_cm-1_per_GPa": 1.4, "kinetic_energy_and_motion": "Al 65%, O 31%"}, {"frequency_cm-1": 245, "symmetry": "Ag", "allowed_in": "Raman", "gruneisen_parameter": 0.9, "slope_cm-1_per_GPa": 1.2, "kinetic_energy_and_motion": "Al 59%, O 32%"}, {"frequency_cm-1": 246, "symmetry": "Au", "allowed_in": "infrared", "gruneisen_parameter": 1.09, "slope_cm-1_per_GPa": 1.4, "kinetic_energy_and_motion": "Al 42%, O 38%, Si 21%"}, {"frequency_cm-1": 251, "symmetry": "Ag", "allowed_in": "Raman", "gruneisen_parameter": 1.1, "slope_cm-1_per_GPa": 1.4, "kinetic_energy_and_motion": "Al 56%, O 30%"}, {"frequency_cm-1": 257, "symmetry": "Au", "allowed_in": "infrared", "gruneisen_parameter": 1.27, "slope_cm-1_per_GPa": 1.7, "kinetic_energy_and_motion": "O 50%, Al 43%"}, {"frequency_cm-1": 278, "symmetry": "Au", "allowed_in": "infrared", "gruneisen_parameter": 1.05, "slope_cm-1_per_GPa": 1.5, "kinetic_energy_and_motion": "O 45%, Al 43%"}, {"frequency_cm-1": 278, "symmetry": "Ag", "allowed_in": "Raman", "gruneisen_parameter": 0.93, "slope_cm-1_per_GPa": 1.4, "kinetic_energy_and_motion": "O 57%, Al 30%"}, {"frequency_cm-1": 291, "symmetry": "Ag", "allowed_in": "Raman", "gruneisen_parameter": 0.91, "slope_cm-1_per_GPa": 1.4, "kinetic_energy_and_motion": "Al 51%, O 39%"}, {"frequency_cm-1": 292, "symmetry": "Ag", "allowed_in": "Raman", "gruneisen_parameter": 0.93, "slope_cm-1_per_GPa": 1.4, "kinetic_energy_and_motion": "O 51%, Al 31%, Si 18%"}, {"frequency_cm-1": 295, "symmetry": "Au", "allowed_in": "infrared", "gruneisen_parameter": 1.18, "slope_cm-1_per_GPa": 1.8, "kinetic_energy_and_motion": "Al 51%, O 36%"}, {"frequency_cm-1": 302, "symmetry": "Ag", "allowed_in": "Raman", "gruneisen_parameter": 1.41, "slope_cm-1_per_GPa": 2.2, "kinetic_energy_and_motion": "O 47%, Al 36%, Si 16%"}, {"frequency_cm-1": 308, "symmetry": "Au", "allowed_in": "infrared", "gruneisen_parameter": 0.92, "slope_cm-1_per_GPa": 1.5, "kinetic_energy_and_motion": "O 68%, Si 25%; shifts SiO₄ groups"}, {"frequency_cm-1": 317, "symmetry": "Ag", "allowed_in": "Raman", "gruneisen_parameter": 1.29, "slope_cm-1_per_GPa": 2.1, "kinetic_energy_and_motion": "O 68%, Al 25%"}, {"frequency_cm-1": 318, "symmetry": "Au", "allowed_in": "infrared", "gruneisen_parameter": 0.94, "slope_cm-1_per_GPa": 1.6, "kinetic_energy_and_motion": "O 62%, Al 31%"}, {"frequency_cm-1": 327, "symmetry": "Ag", "allowed_in": "Raman", "gruneisen_parameter": 1.31, "slope_cm-1_per_GPa": 2.2, "kinetic_energy_and_motion": "O 66%, Si 18%, Al 17%"}, {"frequency_cm-1": 329, "symmetry": "Au", "allowed_in": "infrared", "gruneisen_parameter": 1.09, "slope_cm-1_per_GPa": 1.9, "kinetic_energy_and_motion": "O 52%, Al 43%"}, {"frequency_cm-1": 342, "symmetry": "Au", "allowed_in": "infrared", "gruneisen_parameter": 0.73, "slope_cm-1_per_GPa": 1.3, "kinetic_energy_and_motion": "O 69%, Al 29%"}, {"frequency_cm-1": 342, "symmetry": "Ag", "allowed_in": "Raman", "gruneisen_parameter": 1.2, "slope_cm-1_per_GPa": 2.1, "kinetic_energy_and_motion": "O 60%, Al 37%"}, {"frequency_cm-1": 355, "symmetry": "Au", "allowed_in": "infrared", "gruneisen_parameter": 0.9, "slope_cm-1_per_GPa": 1.7, "kinetic_energy_and_motion": "O 69%, Al 27%"}, {"frequency_cm-1": 361, "symmetry": "Ag", "allowed_in": "Raman", "gruneisen_parameter": 1.1, "slope_cm-1_per_GPa": 2.1, "kinetic_energy_and_motion": "O 48%, Al 28%, Si 24%"}, {"frequency_cm-1": 373, "symmetry": "Ag", "allowed_in": "Raman", "gruneisen_parameter": 1.32, "slope_cm-1_per_GPa": 2.6, "kinetic_energy_and_motion": "O 46%, Al 45%"}, {"frequency_cm-1": 374, "symmetry": "Au", "allowed_in": "infrared", "gruneisen_parameter": 0.74, "slope_cm-1_per_GPa": 1.5, "kinetic_energy_and_motion": "O 52%, Al 36%"}, {"frequency_cm-1": 378, "symmetry": "Ag", "allowed_in": "Raman", "gruneisen_parameter": 1.48, "slope_cm-1_per_GPa": 2.9, "kinetic_energy_and_motion": "O 60%, Al 31%"}, {"frequency_cm-1": 382, "symmetry": "Au", "allowed_in": "infrared", "gruneisen_parameter": 1.17, "slope_cm-1_per_GPa": 2.4, "kinetic_energy_and_motion": "O 63%, Al 33%"}, {"frequency_cm-1": 386, "symmetry": "Au", "allowed_in": "infrared", "gruneisen_parameter": 0.8, "slope_cm-1_per_GPa": 1.6, "kinetic_energy_and_motion": "O 61%, Al 30%"}, {"frequency_cm-1": 386, "symmetry": "Ag", "allowed_in": "Raman", "gruneisen_parameter": 1.25, "slope_cm-1_per_GPa": 2.5, "kinetic_energy_and_motion": "O 45%, Al 44%"}, {"frequency_cm-1": 388, "symmetry": "Au", "allowed_in": "infrared", "gruneisen_parameter": 1.06, "slope_cm-1_per_GPa": 2.1, "kinetic_energy_and_motion": "O 71%, Al 22%"}, {"frequency_cm-1": 394, "symmetry": "Ag", "allowed_in": "Raman", "gruneisen_parameter": 0.82, "slope_cm-1_per_GPa": 1.7, "kinetic_energy_and_motion": "O 71%, Al 17%"}, {"frequency_cm-1": 402, "symmetry": "Au", "allowed_in": "infrared", "gruneisen_parameter": 0.66, "slope_cm-1_per_GPa": 1.4, "kinetic_energy_and_motion": "O 77%"}, {"frequency_cm-1": 405, "symmetry": "Ag", "allowed_in": "Raman", "gruneisen_parameter": 1.19, "slope_cm-1_per_GPa": 2.5, "kinetic_energy_and_motion": "O 59%, Al 26%, Si 15%"}, {"frequency_cm-1": 420, "symmetry": "Ag", "allowed_in": "Raman", "gruneisen_parameter": 1.19, "slope_cm-1_per_GPa": 2.6, "kinetic_energy_and_motion": "O 74%, Al 18%"}, {"frequency_cm-1": 426, "symmetry": "Au", "allowed_in": "infrared", "gruneisen_parameter": 1.61, "slope_cm-1_per_GPa": 3.6, "kinetic_energy_and_motion": "O 57%, Al 37%; stretches Al–O"}, {"frequency_cm-1": 437, "symmetry": "Ag", "allowed_in": "Raman", "gruneisen_parameter": 1.14, "slope_cm-1_per_GPa": 2.6, "kinetic_energy_and_motion": "O 59%, Al 33%"}, {"frequency_cm-1": 440, "symmetry": "Ag", "allowed_in": "Raman", "gruneisen_parameter": 1.09, "slope_cm-1_per_GPa": 2.5, "kinetic_energy_and_motion": "O 72%, Al 23%"}, {"frequency_cm-1": 440, "symmetry": "Au", "allowed_in": "infrared", "gruneisen_parameter": 1.23, "slope_cm-1_per_GPa": 2.8, "kinetic_energy_and_motion": "O 75%, Al 18%"}, {"frequency_cm-1": 446, "symmetry": "Au", "allowed_in": "infrared", "gruneisen_parameter": 1.59, "slope_cm-1_per_GPa": 3.7, "kinetic_energy_and_motion": "O 54%, Al 42%; stretches Al–O"}, {"frequency_cm-1": 450, "symmetry": "Ag", "allowed_in": "Raman", "gruneisen_parameter": 1.14, "slope_cm-1_per_GPa": 2.7, "kinetic_energy_and_motion": "O 68%, Al 27%"}, {"frequency_cm-1": 456, "symmetry": "Au", "allowed_in": "infrared", "gruneisen_parameter": 0.83, "slope_cm-1_per_GPa": 2.0, "kinetic_energy_and_motion": "O 59%, Al 30%"}, {"frequency_cm-1": 464, "symmetry": "Au", "allowed_in": "infrared", "gruneisen_parameter": 1.76, "slope_cm-1_per_GPa": 4.3, "kinetic_energy_and_motion": "O 60%, Al 33%; stretches Al–O"}, {"frequency_cm-1": 467, "symmetry": "Ag", "allowed_in": "Raman", "gruneisen_parameter": 1.85, "slope_cm-1_per_GPa": 4.5, "kinetic_energy_and_motion": "O 64%, Al 31%; stretches Al–O"}, {"frequency_cm-1": 488, "symmetry": "Ag", "allowed_in": "Raman", "gruneisen_parameter": 1.0, "slope_cm-1_per_GPa": 2.6, "kinetic_energy_and_motion": "O 77%, Al 21%"}, {"frequency_cm-1": 488, "symmetry": "Au", "allowed_in": "infrared", "gruneisen_parameter": 1.46, "slope_cm-1_per_GPa": 3.7, "kinetic_energy_and_motion": "O 60%, Al 27%; stretches Al–O"}, {"frequency_cm-1": 494, "symmetry": "Ag", "allowed_in": "Raman", "gruneisen_parameter": 1.57, "slope_cm-1_per_GPa": 4.0, "kinetic_energy_and_motion": "O 69%, Al 28%; stretches Al–O"}, {"frequency_cm-1": 497, "symmetry": "Au", "allowed_in": "infrared", "gruneisen_parameter": 1.41, "slope_cm-1_per_GPa": 3.7, "kinetic_energy_and_motion": "O 51%, Al 43%; stretches Al–O"}, {"frequency_cm-1": 508, "symmetry": "Au", "allowed_in": "infrared", "gruneisen_parameter": 0.97, "slope_cm-1_per_GPa": 2.6, "kinetic_energy_and_motion": "O 73%, Al 17%"}, {"frequency_cm-1": 513, "symmetry": "Ag", "allowed_in": "Raman", "gruneisen_parameter": 1.87, "slope_cm-1_per_GPa": 5.0, "kinetic_energy_and_motion": "O 75%, Al 21%; stretches Al–O"}, {"frequency_cm-1": 516, "symmetry": "Ag", "allowed_in": "Raman", "gruneisen_parameter": 0.86, "slope_cm-1_per_GPa": 2.3, "kinetic_energy_and_motion": "O 65%, Al 27%; stretches Al–O"}, {"frequency_cm-1": 521, "symmetry": "Au", "allowed_in": "infrared", "gruneisen_parameter": 1.03, "slope_cm-1_per_GPa": 2.8, "kinetic_energy_and_motion": "O 72%, Al 21%; stretches Al–O"}, {"frequency_cm-1": 530, "symmetry": "Au", "allowed_in": "infrared", "gruneisen_parameter": 1.2, "slope_cm-1_per_GPa": 3.3, "kinetic_energy_and_motion": "O 67%, Al 18%, Si 15%; stretches Al–O"}, {"frequency_cm-1": 540, "symmetry": "Au", "allowed_in": "infrared", "gruneisen_parameter": 0.89, "slope_cm-1_per_GPa": 2.5, "kinetic_energy_and_motion": "O 63%, Al 29%; stretches Al–O"}, {"frequency_cm-1": 544, "symmetry": "Au", "allowed_in": "infrared", "gruneisen_parameter": 1.2, "slope_cm-1_per_GPa": 3.4, "kinetic_energy_and_motion": "O 67%, Al 27%"}, {"frequency_cm-1": 547, "symmetry": "Ag", "allowed_in": "Raman", "gruneisen_parameter": 1.14, "slope_cm-1_per_GPa": 3.3, "kinetic_energy_and_motion": "O 86%; stretches Al–O"}, {"frequency_cm-1": 564, "symmetry": "Ag", "allowed_in": "Raman", "gruneisen_parameter": 0.7, "slope_cm-1_per_GPa": 2.1, "kinetic_energy_and_motion": "O 77%; stretches Al–O"}, {"frequency_cm-1": 564, "symmetry": "Au", "allowed_in": "infrared", "gruneisen_parameter": 0.99, "slope_cm-1_per_GPa": 2.9, "kinetic_energy_and_motion": "O 75%; stretches Al–O"}, {"frequency_cm-1": 569, "symmetry": "Au", "allowed_in": "infrared", "gruneisen_parameter": 1.26, "slope_cm-1_per_GPa": 3.8, "kinetic_energy_and_motion": "O 74%, Al 20%; stretches Al–O"}, {"frequency_cm-1": 573, "symmetry": "Ag", "allowed_in": "Raman", "gruneisen_parameter": 1.11, "slope_cm-1_per_GPa": 3.3, "kinetic_energy_and_motion": "O 86%; stretches Al–O"}, {"frequency_cm-1": 587, "symmetry": "Au", "allowed_in": "infrared", "gruneisen_parameter": 0.94, "slope_cm-1_per_GPa": 2.9, "kinetic_energy_and_motion": "O 66%, Al 19%, Si 15%; stretches Al–O"}, {"frequency_cm-1": 588, "symmetry": "Ag", "allowed_in": "Raman", "gruneisen_parameter": 0.9, "slope_cm-1_per_GPa": 2.8, "kinetic_energy_and_motion": "O 88%; stretches Al–O"}, {"frequency_cm-1": 604, "symmetry": "Au", "allowed_in": "infrared", "gruneisen_parameter": 0.94, "slope_cm-1_per_GPa": 3.0, "kinetic_energy_and_motion": "O 58%, Al 27%; stretches Al–O"}, {"frequency_cm-1": 607, "symmetry": "Ag", "allowed_in": "Raman", "gruneisen_parameter": 0.82, "slope_cm-1_per_GPa": 2.6, "kinetic_energy_and_motion": "O 71%, Al 15%; stretches Al–O"}, {"frequency_cm-1": 619, "symmetry": "Ag", "allowed_in": "Raman", "gruneisen_parameter": 1.03, "slope_cm-1_per_GPa": 3.3, "kinetic_energy_and_motion": "O 60%, Al 31%; stretches Al–O"}, {"frequency_cm-1": 627, "symmetry": "Au", "allowed_in": "infrared", "gruneisen_parameter": 1.11, "slope_cm-1_per_GPa": 3.6, "kinetic_energy_and_motion": "O 88%; stretches Al–O"}, {"frequency_cm-1": 630, "symmetry": "Ag", "allowed_in": "Raman", "gruneisen_parameter": 0.92, "slope_cm-1_per_GPa": 3.0, "kinetic_energy_and_motion": "O 71%, Al 16%; bends SiO₄ groups"}, {"frequency_cm-1": 638, "symmetry": "Au", "allowed_in": "infrared", "gruneisen_parameter": 0.66, "slope_cm-1_per_GPa": 2.2, "kinetic_energy_and_motion": "O 68%, Al 21%; stretches Al–O"}, {"frequency_cm-1": 638, "symmetry": "Ag", "allowed_in": "Raman", "gruneisen_parameter": 0.74, "slope_cm-1_per_GPa": 2.5, "kinetic_energy_and_motion": "O 62%, Al 36%"}, {"frequency_cm-1": 656, "symmetry": "Ag", "allowed_in": "Raman", "gruneisen_parameter": 0.88, "slope_cm-1_per_GPa": 3.0, "kinetic_energy_and_motion": "O 75%; bends SiO₄ groups"}, {"frequency_cm-1": 658, "symmetry": "Au", "allowed_in": "infrared", "gruneisen_parameter": 0.82, "slope_cm-1_per_GPa": 2.8, "kinetic_energy_and_motion": "O 80%, Si 16%; bends SiO₄ groups"}, {"frequency_cm-1": 670, "symmetry": "Ag", "allowed_in": "Raman", "gruneisen_parameter": 0.99, "slope_cm-1_per_GPa": 3.5, "kinetic_energy_and_motion": "O 78%; stretches Al–O"}, {"frequency_cm-1": 674, "symmetry": "Au", "allowed_in": "infrared", "gruneisen_parameter": 0.77, "slope_cm-1_per_GPa": 2.7, "kinetic_energy_and_motion": "Al 50%, O 45%; stretches Al–O"}, {"frequency_cm-1": 688, "symmetry": "Ag", "allowed_in": "Raman", "gruneisen_parameter": 0.92, "slope_cm-1_per_GPa": 3.3, "kinetic_energy_and_motion": "Al 66%, O 28%; stretches Al–O"}, {"frequency_cm-1": 689, "symmetry": "Au", "allowed_in": "infrared", "gruneisen_parameter": 0.71, "slope_cm-1_per_GPa": 2.6, "kinetic_energy_and_motion": "O 73%, Al 19%; stretches Al–O"}, {"frequency_cm-1": 706, "symmetry": "Ag", "allowed_in": "Raman", "gruneisen_parameter": 0.91, "slope_cm-1_per_GPa": 3.4, "kinetic_energy_and_motion": "O 67%, Al 30%; stretches Al–O"}, {"frequency_cm-1": 727, "symmetry": "Ag", "allowed_in": "Raman", "gruneisen_parameter": 0.68, "slope_cm-1_per_GPa": 2.6, "kinetic_energy_and_motion": "O 56%, Al 40%; stretches Al–O"}, {"frequency_cm-1": 734, "symmetry": "Au", "allowed_in": "infrared", "gruneisen_parameter": 0.69, "slope_cm-1_per_GPa": 2.7, "kinetic_energy_and_motion": "Al 45%, O 44%; stretches Al–O"}, {"frequency_cm-1": 878, "symmetry": "Au", "allowed_in": "infrared", "gruneisen_parameter": 0.94, "slope_cm-1_per_GPa": 4.3, "kinetic_energy_and_motion": "O 66%, Si 32%; stretches Si–O antisymmetrically"}, {"frequency_cm-1": 883, "symmetry": "Au", "allowed_in": "infrared", "gruneisen_parameter": 0.99, "slope_cm-1_per_GPa": 4.6, "kinetic_energy_and_motion": "O 84%; stretches Si–O"}, {"frequency_cm-1": 892, "symmetry": "Ag", "allowed_in": "Raman", "gruneisen_parameter": 1.01, "slope_cm-1_per_GPa": 4.7, "kinetic_energy_and_motion": "O 74%, Si 25%; stretches Si–O antisymmetrically"}, {"frequency_cm-1": 902, "symmetry": "Ag", "allowed_in": "Raman", "gruneisen_parameter": 1.04, "slope_cm-1_per_GPa": 4.9, "kinetic_energy_and_motion": "O 74%, Si 25%; stretches Si–O antisymmetrically"}, {"frequency_cm-1": 908, "symmetry": "Au", "allowed_in": "infrared", "gruneisen_parameter": 0.84, "slope_cm-1_per_GPa": 4.0, "kinetic_energy_and_motion": "O 82%; stretches Si–O"}, {"frequency_cm-1": 917, "symmetry": "Ag", "allowed_in": "Raman", "gruneisen_parameter": 0.83, "slope_cm-1_per_GPa": 4.0, "kinetic_energy_and_motion": "O 94%; stretches Si–O"}, {"frequency_cm-1": 918, "symmetry": "Au", "allowed_in": "infrared", "gruneisen_parameter": 0.9, "slope_cm-1_per_GPa": 4.3, "kinetic_energy_and_motion": "O 86%; stretches Si–O"}, {"frequency_cm-1": 938, "symmetry": "Ag", "allowed_in": "Raman", "gruneisen_parameter": 0.81, "slope_cm-1_per_GPa": 4.0, "kinetic_energy_and_motion": "O 65%, Si 34%; stretches Si–O antisymmetrically"}, {"frequency_cm-1": 938, "symmetry": "Au", "allowed_in": "infrared", "gruneisen_parameter": 0.83, "slope_cm-1_per_GPa": 4.1, "kinetic_energy_and_motion": "O 64%, Si 35%; stretches Si–O antisymmetrically"}, {"frequency_cm-1": 946, "symmetry": "Ag", "allowed_in": "Raman", "gruneisen_parameter": 0.83, "slope_cm-1_per_GPa": 4.1, "kinetic_energy_and_motion": "O 65%, Si 31%; stretches Si–O antisymmetrically"}, {"frequency_cm-1": 947, "symmetry": "Au", "allowed_in": "infrared", "gruneisen_parameter": 0.81, "slope_cm-1_per_GPa": 4.0, "kinetic_energy_and_motion": "O 65%, Si 35%; stretches Si–O antisymmetrically"}, {"frequency_cm-1": 951, "symmetry": "Ag", "allowed_in": "Raman", "gruneisen_parameter": 0.81, "slope_cm-1_per_GPa": 4.0, "kinetic_energy_and_motion": "O 68%, Si 30%; stretches Si–O antisymmetrically"}, {"frequency_cm-1": 960, "symmetry": "Ag", "allowed_in": "Raman", "gruneisen_parameter": 0.73, "slope_cm-1_per_GPa": 3.7, "kinetic_energy_and_motion": "O 67%, Si 32%; stretches Si–O antisymmetrically"}, {"frequency_cm-1": 980, "symmetry": "Au", "allowed_in": "infrared", "gruneisen_parameter": 0.76, "slope_cm-1_per_GPa": 3.9, "kinetic_energy_and_motion": "O 68%, Si 31%; stretches Si–O antisymmetrically"}, {"frequency_cm-1": 1001, "symmetry": "Ag", "allowed_in": "Raman", "gruneisen_parameter": 0.76, "slope_cm-1_per_GPa": 4.0, "kinetic_energy_and_motion": "O 62%, Si 35%; stretches Si–O antisymmetrically"}, {"frequency_cm-1": 1021, "symmetry": "Au", "allowed_in": "infrared", "gruneisen_parameter": 0.75, "slope_cm-1_per_GPa": 4.0, "kinetic_energy_and_motion": "O 65%, Si 33%; stretches Si–O antisymmetrically"}], "bulk_modulus_GPa": 191, "percent_change_of_axes_for_1_percent_of_volume": {"a": 0.35, "b": 0.34, "c": 0.3}}, "measured": ["Measured: bulk modulus 183 GPa (kyanite, powder, 298 K, isothermal, pressure derivative fixed at 4, X-ray compression).", "Measured: bulk modulus 193 GPa (single crystal, single-crystal X-ray diffraction to 4.56 GPa).", "Measured: bulk modulus 193 GPa (kyanite, isothermal, K' fixed at 4)."], "ground_state": {"method": "r²SCAN", "program": "dft", "energy_above_hull_meV_per_atom": 0, "magnetic_order": "none"}, "notes_on_the_results": {"notes": ["A separate calculation of its harmonic spectrum, by frozen waves, found no imaginary mode at its own wavevectors."]}, "run_times": {"this_property": ["r²SCAN relaxation in a fixed cell, 9 runs (32 atoms, 140 k-points): from 21 s (1 step) to 68 s (5 steps) on 16 vCPUs (AMD EPYC), summing to 5.9 min.", "r²SCAN DFPT Γ-point phonons with their ground state, 3 runs (32 atoms, 36 k-points): 50 to 58 s each on 16 vCPUs (AMD EPYC), summing to 2.7 min.", "Together these used 2.3 vCPU-hours."]}}